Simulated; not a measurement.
{"series": "Permittivity and gap: perovskite SrTiO₃ with 1 M for Ti and 2 Ta for Ti in 8 formula units, in the lowest arrangement found, stress-free", "what_changes": "M", "about": "These values are gathered from the members' own records, and the series may have further members that aren't given here. A pair of members is compared in the methods that have both. The methods disagree on it if two put it in opposite orders, each by more than any stated margin, and it's otherwise too close to tell if one is within that margin. Signs are counted likewise. A percentage is null where the mean size is within the margin. Agreement between methods doesn't show that they're right.", "quantities": [{"quantity": "1000 over the mean static permittivity", "methods_and_checks": ["DFT in VASP at 0 K, in small ordered cells, from structures that the learned potential PET-MAD proposed. Each functional has its own relaxations. A ferroelectric cell's permittivity is that of one frozen domain. So a dopant or strain that makes it more polar can lower it here, and yet raise it at room temperature, by bringing the Curie point nearer. No such permittivity has a check against measurements. Of the checks against measurements that bear on such cells, r²SCAN+rVV10 passed 2 and missed 3, as the members' records say. It missed the check of changes with doping and alloying. A doped cell is one arrangement in one shape of cell, either of which can decide the sign of a change. Undoped SrTiO₃ is slightly ferroelectric here in r²SCAN+rVV10 and PBEsol, but not in the LDA, so a change that undoes this can raise its permittivity. The real crystal isn't polar even when cold, because of its ions' quantum motion, which is left out here."], "members": [{"member": "Mg", "note": "As the cell repeats, its added Mg and Ta atoms form endless sheets of sites under 4 Å apart. By formal charges, its ions' shifts give a polarisation in µC/cm² of 5.4 in r²SCAN+rVV10, 6.6 in PBEsol and 4.2 in the LDA. Its own record lists a doubt."}, {"member": "Zn", "note": "As the cell repeats, its added Ta and Zn atoms form endless rows of sites under 4 Å apart. By formal charges, its ions' shifts give a polarisation in µC/cm² of 8.4 in r²SCAN+rVV10, 10 in PBEsol and 6.7 in the LDA. Its own record lists a doubt.", "r²SCAN+rVV10": 7.0, "LDA": 8.3}]}, {"quantity": "the permittivity between fields of ±1 MV/cm along the most polarisable axis", "methods_and_checks": ["DFT in VASP at 0 K, in small ordered cells, from structures that the learned potential PET-MAD proposed. Each functional has its own relaxations. Of the checks against measurements that bear on such cells, r²SCAN+rVV10 passed none and missed 1, as the members' records say. A doped cell is one arrangement in one shape of cell, either of which can decide the sign of a change."], "members": [{"member": "Mg", "note": "As the cell repeats, its added Mg and Ta atoms form endless sheets of sites under 4 Å apart. The field switches it in r²SCAN+rVV10 and PBEsol. Its own record lists a doubt."}, {"member": "Zn", "note": "As the cell repeats, its added Ta and Zn atoms form endless rows of sites under 4 Å apart. Its own record lists a doubt.", "LDA": 113.0}]}, {"quantity": "the gap, in eV", "methods_and_checks": ["DFT in VASP at 0 K, in small ordered cells, from structures that the learned potential PET-MAD proposed. Each functional has its own relaxations, but for the hybrids and any G₀W₀, which are on the r²SCAN+rVV10 structures. Of the checks against measurements that bear on such cells, HSE06 passed 1 and missed none, as the members' records say. A doped cell is one arrangement in one shape of cell, either of which can decide the sign of a change."], "members": [{"member": "Mg", "note": "As the cell repeats, its added Mg and Ta atoms form endless sheets of sites under 4 Å apart. Its own record lists a doubt.", "r²SCAN+rVV10": 2.43, "PBEsol": 2.11, "LDA": 2.05, "HSE06": 3.56, "dielectric-dependent hybrid": 3.68}, {"member": "Zn", "note": "As the cell repeats, its added Ta and Zn atoms form endless rows of sites under 4 Å apart. Its own record lists a doubt.", "r²SCAN+rVV10": 1.73, "PBEsol": 1.41, "LDA": 1.22, "HSE06": 3.0, "dielectric-dependent hybrid": 3.08}], "agreement": {"margin": 0.02, "all methods": {"on_each_member's_sign": {"agree": 2, "disagree": 0}, "on_each_pair's_order": {"agree": 1, "disagree": 0}}, "PBEsol against r²SCAN+rVV10": {"on_each_member's_sign": {"agree": 2, "disagree": 0}, "on_each_pair's_order": {"agree": 1, "disagree": 0}, "mean_difference": -0.32, "mean_absolute_difference_as_percent_of_the_mean_size": 15.4, "mean_absolute_difference_in_changes_between_members_as_percent_of_their_mean_size": 0.0}, "LDA against r²SCAN+rVV10": {"on_each_member's_sign": {"agree": 2, "disagree": 0}, "on_each_pair's_order": {"agree": 1, "disagree": 0}, "mean_difference": -0.445, "mean_absolute_difference_as_percent_of_the_mean_size": 21.4, "mean_absolute_difference_in_changes_between_members_as_percent_of_their_mean_size": 18.6}, "HSE06 against r²SCAN+rVV10": {"on_each_member's_sign": {"agree": 2, "disagree": 0}, "on_each_pair's_order": {"agree": 1, "disagree": 0}, "mean_difference": 1.2, "mean_absolute_difference_as_percent_of_the_mean_size": 57.7, "mean_absolute_difference_in_changes_between_members_as_percent_of_their_mean_size": 20.0}, "dielectric-dependent hybrid against r²SCAN+rVV10": {"on_each_member's_sign": {"agree": 2, "disagree": 0}, "on_each_pair's_order": {"agree": 1, "disagree": 0}, "mean_difference": 1.3, "mean_absolute_difference_as_percent_of_the_mean_size": 62.5, "mean_absolute_difference_in_changes_between_members_as_percent_of_their_mean_size": 14.3}}}]}